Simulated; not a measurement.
{"formula": "Ce7Ni3", "space_group": "P6_3mc", "property": "the elastic constants, and the bulk, shear and Young's moduli", "method": {"name": "small strains, starting from the crystal as relaxed in PBE", "program": "our DFT code", "run_in": "PBE", "as_run": ["Our DFT code strained the relaxed crystal, in PBE."], "in_general": "The cell is strained slightly along each independent direction, its atoms are relaxed, and the elastic constants are read from the stresses, in the ground state's own method and magnetic order. The moduli are Hill's means for a dense polycrystal at 0 K. They say how a perfect crystal gives at first, and nothing of when it yields or breaks. Our DFT code, VASP or ABINIT gives the forces and stresses, and our own scripts fit the constants to them. Outside our DFT code they also relax the atoms, and they correct VASP's stress for its cutoff."}, "notes": ["Our DFT code strained the relaxed crystal, in PBE."], "values": {"bulk_modulus_in_GPa": 51, "shear_modulus_in_GPa": 17, "Young's_modulus_in_GPa": 46}, "structure": {"cell": {"a": 9.561, "c": 5.988}, "sites": [["Ce", "2b", "1/3", "2/3", 0], ["Ce", "6c", 0.1295, 0.8705, 0.175], ["Ce", "6c", 0.459, 0.541, 0.4567], ["Ni", "6c", 0.1869, 0.8131, 0.7245]], "relaxed_in": "PBE", "starting_structure": "a measured one from the Crystallography Open Database"}, "notes_on_the_results": {"notes": ["Elastic constants in GPa (atoms relaxed under strains of about 2%, x along a and y in the plane of a and b): C₁₁ = 71.8, C₁₂ = 39.8, C₁₃ = 39.0, C₃₃ = 82.7, C₄₄ = 16.8.", "A polycrystal, by Hill's mean: bulk modulus 51.2 GPa, shear modulus 17.1 GPa, Young's modulus 46.1 GPa, Poisson's ratio 0.35."]}, "run_times": {"this_calculation": ["Our DFT code, PBE relaxation in a fixed cell for the elastic constants, 4 runs (20 atoms, 588 k-points): from 5.0 min (5 steps) to 74 min (6 steps) on 16 vCPUs, summing to 1.9 h."]}}